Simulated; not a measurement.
{"material": "Fm-3m Co₂MnSi(111) on Cmcm Pd₃Te₂(110)", "family": "joints between two conductors", "design": {"substrate": "Pd3Te2", "film": "Co2MnSi", "fit": 1}, "method": "One abrupt interface between two stoichiometric slabs in vacuum, at 0 K, with the film strained to the substrate. Indices are on the axes of each space group's standard setting. Each crystal was relaxed beforehand in r²SCAN+rVV10 in VASP. The learned potential PET-MAD ranked its faces and endings, and with D3 chose the arrangement, and but for magnetic metals and some other magnets set the film's thinning and inner displacements and each slab's far face, which DFT holds as they are. r²SCAN+rVV10 in our DFT code (PAW, 480 eV, dipole correction) relaxed up to 6 Å on each side of the interface, and the same atoms of each slab alone, for up to three pairs of endings. The values are those of the pair with the highest work of separation less the cost of its two cuts, which is the potential's less what the bare slabs gain in DFT.", "check_against_measurements": {"summary": "The works were compared with published values for 30 pairs. The 6 pairs of solid elements, whose values rest on estimated surface energies, were 0.27 J/m² off (root mean square), but the 24 of a metal on a carbide, nitride or boride, mostly measured as liquid drops and then raised by 28% (the median by which the solid metals' calculated surface energies exceed their liquids' measured surface tensions), were 1.3 J/m² too high on average, and their differences hardly beat predicting none (1.15 against 1.26 J/m²). The work functions of 41 faces, nearly all of elements, were 0.31 eV off, and 0.11 eV too low on average. Works between other compounds, and the distance, are unchecked. About a fifth of the library was added after this comparison: most of its magnets, ordered alloys and semimetals, every crystal of over 24 atoms, and those with Pr, Nd or a noble gas.", "properties": {"work of separation": {"bar": "missed, with an error in a change of 1.18 J/m², against a bar of 0.45 and 1.44 for predicting no change", "least_change_taken_as_resolved": "1.45 J/m²"}, "contact potential": {"bar": "missed, with an error in a change of 0.41 eV, against a bar of 0.30 and 0.82 for predicting no change", "least_change_taken_as_resolved": "0.45 eV"}}}, "warnings": ["Nothing tests how far the two crystals would react in time, or whether this interface could be grown. Other faces, endings or oxygen contents can give very different values."], "caution": "Some of these results are doubtful; see the notes after them.", "substrate": {"formula": "Pd3Te2", "space_group": "Cmcm", "lattice_lengths_A": [3.875, 12.691, 7.969], "face": "(110)", "cells_in_the_ending": 1, "outer_planes_before_relaxing": "Pd₂Te, Pd₂ at 0.9 Å, Pd₂Te at 1.6 Å, Te₂ at 2.7 Å", "on_the_relaxed_bare_face": "each element's outermost atom lies at a depth of 0.0 Å for Te and 0.9 Å for Pd", "bare_work_function_eV": 4.95}, "film": {"formula": "Co2MnSi", "space_group": "Fm-3m", "lattice_lengths_A": [5.573, 5.573, 5.573], "face": "(111)", "cells_in_the_ending": 1, "outer_planes_before_relaxing": "Mn, Co at 0.8 Å, Si at 1.6 Å, Co at 2.4 Å", "on_the_relaxed_bare_face": "each element's outermost atom lies at a depth of 0.0 Å for Mn, 1.0 Å for Co and 1.8 Å for Si", "note": "The lattice lengths are the unstrained crystal's, and the bare levels the strained film's.", "bare_work_function_eV": 4.07}, "fit": "4 cells of Co₂MnSi(111) on 1 of Pd₃Te₂(110), with [1-21] along [1-10], in 52.9 Å² and 104 atoms; the film is strained by +1.1% and −2.8% in the plane and +0.9% along its normal", "values": {"work_of_separation_J_per_m2": 3.24, "shortest_distance_across_A": 2.55, "contact_potential_eV": -0.88}, "standard_errors": {}, "definitions": {"work_of_separation_J_per_m2": "The energy to part the interface into two relaxed slabs, with the film still strained.", "shortest_distance_across_A": "The shortest distance between an atom of the substrate and one of the film.", "contact_potential_eV": "The film's work function less the substrate's, on the bare faces that join."}, "search": ["the learned potential PET-MAD, with D3's dispersion, relaxed 126 placings of 9 pairs of endings, and has a work of separation of 3.41 J/m² for this one", "Pd₃Te₂ ends, before relaxing and in one cell of its face, in Pd₂Te, Pd₂ at 0.9 Å, Pd₂Te at 1.6 Å, Te₂ at 2.7 Å", "Co₂MnSi ends, before relaxing and in one cell of its face, in Mn, Co at 0.8 Å, Si at 1.6 Å, Co at 2.4 Å", "the potential has no spin, and was given Ni in place of Co", "in the search, ferromagnetic Co₂MnSi kept its bulk's structure throughout"], "other_endings": ["in the same DFT with Co₂MnSi ending in Co, Mn at 0.8 Å, Co at 1.6 Å, Si at 2.4 Å, which ranks 0.17 J/m² behind: contact potential −1.08 eV and work of separation 3.20 J/m², with a bare work function of 3.87 eV for Co₂MnSi and Co–Pd nearest across (its joined cell's furthest atom, of Pd, moved 1.85 Å; less sure, for a rearranged joined cell)", "in the same DFT with Pd₃Te₂ ending in Te, Pd₂Te at 1.2 Å, Pd₂ at 1.9 Å, Pd₂Te at 2.6 Å (the cut goes through a plane of Te₂, and leaves it partly filled, with Te), which ranks 0.62 J/m² behind: contact potential −0.79 eV and work of separation 2.57 J/m², with a bare work function of 4.86 eV for Pd₃Te₂ and Si–Pd nearest across (its joined cell's furthest atom, of Pd, moved 2.01 Å; less sure, for a rearranged joined cell and the start of a reaction or of mixing)"], "bonding": "shortest distance across 2.55 Å (Mn–Pd, the film's atom first); contacts within 1.17 times their covalent radii and 0.7 Å of both atoms' shortest: Mn–Pd 26.5 per nm² at 2.55–2.95 Å, Co–Te 3.8 per nm² at 2.58–2.78 Å, Si–Pd 3.8 per nm² at 2.58 Å, Mn–Te 7.6 per nm² at 2.72–2.77 Å, Co–Pd 15.1 per nm² at 2.74–2.91 Å", "structure": {"cell_A": [[6.635, 0.0, 0.0], [0.0, 7.969, 0.0], [0.0, 0.0, 40.32]], "symbols": "Te Te Te Pd Pd Pd Pd Pd Pd Te Te Te Te Pd Pd Pd Pd Pd Pd Te Te Te Te Pd Pd Pd Pd Pd Pd Te Te Te Te Pd Pd Pd Pd Pd Pd Te Co Si Co Mn Co Si Co Mn Co Si Co Mn Co Si Co Mn Co Si Co Mn Co Si Co Mn Co Si Co Mn Co Si Co Mn Co Si Co Mn Co Si Co Mn Co Si Co Mn Co Si Co Mn Co Si Co Mn Co Si Co Mn Co Si Co Mn Co Si Co Mn", "substrate_atoms": 40, "positions_from_the_learned_potential_A": [[4.23, 3.9, 6.52], [4.24, 0.08, 6.53], [0.9, 5.98, 7.03], [1.92, 0.44, 7.78], [1.92, 3.56, 7.78], [3.44, 5.98, 8.01], [4.26, 2.0, 8.38], [5.88, 7.43, 8.64], [5.88, 4.54, 8.63], [0.22, 1.99, 9.06], [3.42, 4.02, 10.13], [3.42, 7.94, 10.13], [6.51, 5.97, 10.93], [0.86, 0.54, 11.3], [0.87, 3.44, 11.3], [2.43, 5.98, 11.81], [3.23, 1.99, 12.05], [4.81, 7.43, 12.54], [4.81, 4.52, 12.54], [5.76, 1.99, 12.82], [2.26, 3.98, 13.78], [2.26, 0.0, 13.78], [5.4, 5.98, 14.74], [6.35, 0.54, 15.03], [6.35, 3.44, 15.03], [1.33, 5.98, 15.45], [2.2, 1.99, 15.69], [3.67, 7.45, 16.17], [3.68, 4.5, 16.17], [4.72, 1.99, 16.61], [1.31, 4.02, 17.41], [1.3, 7.93, 17.41], [5.24, 5.97, 19.9], [0.68, 0.59, 19.96], [0.68, 3.39, 19.96], [1.34, 5.97, 19.27], [2.72, 1.98, 18.6], [3.2, 7.84, 20.43], [3.2, 4.1, 20.43], [5.02, 1.98, 19.97], [5.48, 7.96, 33.8], [6.59, 1.98, 32.98], [1.06, 7.96, 32.17], [5.48, 7.96, 31.36], [6.59, 1.98, 30.55], [1.06, 7.96, 29.74], [5.48, 7.96, 28.92], [6.59, 1.98, 28.11], [1.06, 7.96, 27.3], [5.48, 7.96, 26.49], [6.59, 1.98, 25.68], [1.06, 7.96, 24.86], [5.48, 7.96, 24.05], [6.59, 1.98, 23.24], [1.06, 7.96, 22.43], [5.48, 7.96, 21.62], [5.48, 3.97, 33.8], [6.59, 5.97, 32.98], [1.06, 3.97, 32.17], [5.48, 3.97, 31.36], [6.59, 5.97, 30.55], [1.06, 3.97, 29.74], [5.48, 3.97, 28.92], [6.59, 5.97, 28.11], [1.06, 3.97, 27.3], [5.48, 3.97, 26.49], [6.59, 5.97, 25.68], [1.06, 3.97, 24.86], [5.48, 3.97, 24.05], [6.59, 5.97, 23.24], [1.06, 3.97, 22.43], [5.48, 3.97, 21.62], [2.16, 1.98, 33.8], [3.27, 3.97, 32.98], [4.37, 1.98, 32.17], [2.16, 1.98, 31.36], [3.27, 3.97, 30.55], [4.37, 1.98, 29.74], [2.16, 1.98, 28.92], [3.27, 3.97, 28.11], [4.37, 1.98, 27.3], [2.16, 1.98, 26.49], [3.27, 3.97, 25.68], [4.37, 1.98, 24.86], [2.16, 1.98, 24.05], [3.27, 3.97, 23.24], [4.37, 1.98, 22.43], [2.16, 1.98, 21.62], [2.16, 5.97, 33.8], [3.27, 7.96, 32.98], [4.37, 5.97, 32.17], [2.16, 5.97, 31.36], [3.27, 7.96, 30.55], [4.37, 5.97, 29.74], [2.16, 5.97, 28.92], [3.27, 7.96, 28.11], [4.37, 5.97, 27.3], [2.16, 5.97, 26.49], [3.27, 7.96, 25.68], [4.37, 5.97, 24.86], [2.16, 5.97, 24.05], [3.27, 7.96, 23.24], [4.37, 5.97, 22.43], [2.16, 5.97, 21.62]], "relaxed_positions_A": [[4.23, 3.9, 6.52], [4.24, 0.08, 6.53], [0.9, 5.98, 7.03], [1.92, 0.44, 7.78], [1.92, 3.56, 7.78], [3.44, 5.98, 8.01], [4.26, 2.0, 8.38], [5.88, 7.43, 8.64], [5.88, 4.54, 8.63], [0.22, 1.99, 9.06], [3.42, 4.02, 10.13], [3.42, 7.94, 10.13], [6.51, 5.97, 10.93], [0.86, 0.54, 11.3], [0.87, 3.44, 11.3], [2.43, 5.98, 11.81], [3.23, 1.99, 12.05], [4.81, 7.43, 12.54], [4.81, 4.52, 12.54], [5.76, 1.99, 12.82], [2.26, 3.98, 13.78], [2.26, 0.0, 13.78], [5.4, 5.98, 14.74], [6.35, 0.54, 15.03], [6.35, 3.44, 15.03], [1.33, 5.98, 15.49], [2.15, 1.99, 15.7], [3.7, 7.44, 16.23], [3.7, 4.51, 16.23], [4.69, 1.99, 16.59], [1.3, 3.98, 17.36], [1.3, 7.97, 17.36], [4.99, 5.98, 19.78], [0.65, 0.29, 19.84], [0.65, 3.7, 19.84], [2.54, 5.98, 18.66], [2.73, 2.0, 18.66], [3.17, 7.88, 20.77], [3.17, 4.08, 20.77], [5.06, 1.99, 19.99], [5.53, 7.97, 33.83], [6.63, 1.99, 33.01], [1.11, 7.97, 32.2], [5.53, 7.97, 31.39], [6.63, 1.99, 30.58], [1.11, 7.97, 29.77], [5.53, 7.97, 28.95], [6.63, 1.99, 28.14], [1.11, 7.97, 27.33], [5.52, 7.97, 26.54], [6.62, 1.99, 25.72], [1.08, 7.97, 24.93], [5.48, 7.97, 24.1], [6.58, 2.0, 23.31], [1.09, 7.95, 22.57], [5.57, 7.89, 21.69], [5.53, 3.99, 33.83], [6.63, 5.98, 33.01], [1.11, 3.99, 32.2], [5.53, 3.99, 31.39], [6.63, 5.98, 30.58], [1.11, 3.99, 29.77], [5.53, 3.99, 28.95], [6.63, 5.98, 28.14], [1.11, 3.99, 27.33], [5.52, 3.98, 26.54], [6.61, 5.98, 25.72], [1.08, 3.99, 24.93], [5.48, 3.98, 24.1], [6.57, 5.98, 23.32], [1.09, 4.01, 22.57], [5.57, 4.06, 21.7], [2.21, 1.99, 33.83], [3.32, 3.99, 33.01], [4.42, 1.99, 32.2], [2.21, 1.99, 31.39], [3.32, 3.99, 30.58], [4.42, 1.99, 29.77], [2.21, 1.99, 28.95], [3.32, 3.99, 28.14], [4.42, 1.99, 27.33], [2.2, 1.99, 26.53], [3.3, 3.99, 25.74], [4.38, 1.99, 24.9], [2.16, 1.99, 24.08], [3.27, 3.98, 23.35], [4.31, 1.99, 22.45], [1.86, 2.0, 21.48], [2.21, 5.98, 33.83], [3.32, 7.97, 33.01], [4.42, 5.98, 32.2], [2.21, 5.98, 31.39], [3.32, 7.97, 30.58], [4.42, 5.98, 29.77], [2.21, 5.98, 28.95], [3.32, 7.97, 28.14], [4.42, 5.98, 27.33], [2.2, 5.98, 26.52], [3.3, 7.97, 25.74], [4.38, 5.98, 24.89], [2.15, 5.98, 24.09], [3.27, 7.98, 23.35], [4.22, 5.98, 22.45], [1.38, 5.98, 21.14]], "largest_force_eV_per_A": 0.055}, "notes_on_the_results": {"warnings": ["The joined cell has rearranged, moving an atom of Pd in Pd₃Te₂ by 2.4 Å, and another search could end elsewhere."]}, "run_times": ["structure search with the learned potential PET-MAD and D3 (104 atoms): 330 s on 16 vCPUs (AMD EPYC).", "r²SCAN+rVV10 relaxation of a slab in our DFT code, 11 runs (40 to 104 atoms): 78 to 4,077 s each on 16 vCPUs (AMD EPYC, Intel Xeon).", "r²SCAN+rVV10 single point of a slab in our DFT code, 3 runs (104 atoms): 612 to 1,052 s each on 60 vCPUs (AMD EPYC, Intel Xeon).", "r²SCAN+rVV10 single point of a slab in our DFT code, 4 runs (40 to 64 atoms): 60 to 465 s each on 16 vCPUs (AMD EPYC, Intel Xeon).", "r²SCAN+rVV10 single point of a slab in our DFT code, with no result as it stopped with an error, 6 runs: 520 to 1,293 s each on 16 vCPUs (AMD EPYC, Intel Xeon)."]}